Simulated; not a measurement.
{"formula": "BiTaO4", "space_group": "I4_1/a", "property": "relaxed structure and formation energy", "method": {"name": "r²SCAN", "program": "dft", "known_error": "On oxides and halides in our tests, it missed measured formation enthalpies by 0.07 eV per atom and volumes by 1% on average. Its competing phases and elements may have used any of our builds. Put on one zero, their energies agreed within 0.13 meV per atom in nine of ten, but about one magnetic run in fifty ended in another state."}, "notes": ["The values with spin–orbit coupling rest on a further run, with no atom moved. All the others leave it out. In our tests on four compounds of Pb, formation energies lay 0.12 eV per atom below measured enthalpies on average without the coupling, and 0.03 below with it.", "The hull is built from a list of measured and predicted phases of these elements, in the same method. Most of those were relaxed by a learned potential and then loosely by DFT, which in a few left the potential's cell as it was.", "In our tests the cohesive energies of 22 transition metals missed by 0.4 eV per atom on average, and a compound carries its elements' errors in proportion.", "Without spin–orbit coupling, which lowers free atoms of Tl, Pb, Bi and Po, the cohesive energy is too high.", "The formation energy is relative to rhombohedral Bi, bcc Ta and O₂ molecules.", "With spin–orbit coupling a gap in r²SCAN is usually too narrow, so it needn't be nearer the real one than the gap without."], "caution": "Some of these results are doubtful; see the notes after them.", "structure": {"origin_choice": 2, "cell": {"a": 5.324, "c": 11.322}, "sites": [["Bi", "4a", 0, 0.25, 0.125], ["Ta", "4b", 0, 0.25, 0.625], ["O", "16f", 0.1718, 0.0073, 0.7137]], "relaxed_in": "r²SCAN", "before_relaxation": {"source": "a calculated one from the Alexandria database", "space_group": "I4_1/a", "origin_choice": 2, "cell": {"a": 5.369, "c": 11.442}, "sites": [["Bi", "4a", 0, 0.25, 0.125], ["Ta", "4b", 0, 0.25, 0.625], ["O", "16f", 0.1708, 0.0058, 0.7134]]}}, "values": {"formation_energy_eV_per_atom": -2.361, "energy_above_hull_meV_per_atom": 66, "cohesive_energy_eV_per_atom": 5.96, "band_gap_eV": 3.81, "gap_is_direct": false, "least_direct_gap_eV": 4.0, "density_g_per_cm3": 9.4, "volume_Å3_per_atom": 13.37, "magnetic_order": "none", "formation_energy_with_spin_orbit_eV_per_atom": -2.264, "band_gap_with_spin_orbit_eV": 3.23, "least_direct_gap_with_spin_orbit_eV": 3.41, "dimensions_of_bonding": 3, "is_polar": false, "nearest_neighbours_Å": {"Ta–O": 1.87, "Bi–O": 2.44}, "neighbours": {"Bi": "8 O (4 at 2.44 and 4 at 2.46 Å) [BiO₈ triangular dodecahedron]", "Ta": "4 O at 1.87 Å [TaO₄ tetrahedron, angles 107 to 115°]", "O": "1 Ta at 1.87 Å and 2 Bi at 2.44 and 2.46 Å"}, "shortest_distances_of_other_pairs_Å": {"Bi–Ta": 3.76, "Bi–Bi": 3.89, "Ta–Ta": 3.89}, "lowest_mixture_of_other_formulas": [{"formula": "Bi4Ta2O11", "space_group": "P-1", "share_of_atoms": 0.654, "formation_energy_eV_per_atom": -2.099, "structure_is_from": "the Materials Project"}, {"formula": "BiTa7O19", "space_group": "P-6c2", "share_of_atoms": 0.346, "formation_energy_eV_per_atom": -2.953, "structure_is_from": "the Materials Project"}], "energy_above_that_mixture_meV_per_atom": 34}, "measured": ["Measured on BiTaO4 (phase not stated): band gap 2.7 eV.", "Measured on TaBiO4 (P-1): band gap 3.06 eV (powder, UV-vis diffuse reflectance).", "Measured on BiTaO4 (phase not stated): density 9.149 g/cm³ (from XRD lattice parameters).", "Measured on TaBiO4 (Pnna): volume 13.72 Å³/atom (diffraction)."], "notes_on_the_results": {"notes": ["A learned potential took the relaxation's first steps, and DFT finished it. Its relaxation looked for no distortion of lower symmetry, except any that an order of spins or orbitals brings. A separate calculation of its harmonic phonons, in the same method, gave an imaginary mode. That may mean that the crystal would distort at 0 K. These values are for the structure as given.", "Through its 8 O, Bi shares edges with 4 Bi, and corners with 8 Ta. Through its 4 O, Ta shares corners with 8 Bi.", "The crystal lies 66 meV per atom above another structure of this formula, a measured one (COD 1532721) in space group Pnna. That structure has a formation energy of −2.427 eV per atom and 13.9 Å³ per atom, and is listed with 24 atoms in its primitive cell. On its own mesh of k-points, that structure's gap is 3.5 eV in r²SCAN.", "No moments survive from a start with parallel spins.", "The band gap is indirect, from a point near k = (0.43, 0.39, 0.03) to a point near k = (0.52, 0.11, 0.32). The least direct gap lies at a point near k = (0.49, 0.22, 0). Here k is in the reciprocal axes of the conventional cell.", "Without spin–orbit coupling, a wide gap in r²SCAN of an oxide of Bi is typically within about 10% of the measured edge of absorption."]}, "run_times": {"relaxation_and_ground_state": ["The learned potential PET-MAD, first guess at the structure, which DFT may not use (12 atoms): 15 s on 4 vCPUs (AMD EPYC).", "r²SCAN single point, 3 runs (12 atoms): from 6 s (36 k-points) to 13 s (75 k-points, spin-polarised) on 4 vCPUs (AMD EPYC), summing to 29 s.", "r²SCAN relaxation (12 atoms, 75 k-points, 6 steps): 12 s on 4 vCPUs (AMD EPYC).", "r²SCAN single point with band energies, 3 runs (12 atoms, 75 k-points): from 10 s (bands at 30 k-points) to 13 s (bands at 82 k-points) on 4 vCPUs (AMD EPYC), summing to 34 s.", "r²SCAN+SOC single point with band energies, 2 runs (12 atoms, 36 k-points): 9 s (bands at 11 k-points) and 9 s (with a search for the band edges over many further k-points) on 16 vCPUs (AMD EPYC).", "Together these used 11 vCPU-minutes."]}}